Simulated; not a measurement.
{"property": "cleavage", "host": "Mo2C", "host_structure": "ζ-Fe2N-type", "plane": "(0 1 0)", "series": ["The cleavage of ζ-Fe2N-type Mo2C", "The cleavage of ζ-Fe2N-type crystals on (0 1 0)"], "definition": "The work of separation is the energy to part the crystal at a cut, per unit area, and so is the sum of the two new faces' energies. The rigid one moves the two sides apart with no atom relaxed, and the traction is its slope with the opening. The cut is the one with the lowest relaxed work that was found in the plane's own cell, and the lowest work also counts any wider cell that was searched. Griffith's toughness is the stress intensity at which a sharp mode-I crack on this plane releases the lowest work, by anisotropic elasticity in plane strain. It is given as a range over the directions of the crack's front. It leaves out lattice trapping and plastic flow, so a ductile metal's real toughness is far higher. The z axis is the plane's normal, so a slab's upper face is (0 1 0).", "method": "r²SCAN in VASP 6.6.1 (a patched build), on 36 atoms that are 18.2 Å thick, in a cell of 4.72 × 5.21 Å, with about 12.5 Å of vacuum once they're apart. The learned potential PET-MAD ranked 16 cuts of the plane's own cell, and searched the lowest for other forms, in 124 relaxations from shakes and bursts of heat. No wider cell was searched. r²SCAN then relaxed the starts that are listed, and every value and structure here is DFT's. No atom was added or removed, and a reconstruction of a longer period would be missed. Proposed forms in which a layer peels off were left out, since in a metastable crystal they begin another phase. So were clean faces on which the search's heat or hard shakes had put an atom on another element's site, or sunk one metal below another, which takes diffusion. The slab's middle, with 12 of its atoms, was held as in the crystal. The rest was relaxed on 25 k-points, and the energy is on 64 k-points, with Methfessel–Paxton smearing of 0.2 eV and, where its faces differ, a dipole correction. A relaxation had that only if the slab has a gap and its two vacuum levels differ by over 1 eV. The closed cell has the same points in the plane, and its cut was opened by lengthening its third vector, with fewer points along that as it opens, which can move the curve's tail by up to 3% of the work. All values are from plane waves to 600 eV and the PAW datasets Mo_sv_GW and C_GW_new. Stresses were corrected for the basis's Pulay stress. Moments, parallel on each face, were tried on any d elements among the atoms that lose bonds, and then also on any C or N that loses about three or more. A magnetic state is given if it's over 4 meV lower, so where moments are just setting in, a traction can be too high by a few per cent of the peak. PBEsol, RPBE and r²SCAN+rVV10 repeated the key energies, and the traction at r²SCAN's peak, as single points on its structures, strained to their own lattices, but for r²SCAN+rVV10, which is on r²SCAN's. The other functionals had the starting moments of r²SCAN's magnetic states, and tried no others. Bader's charges are from critic2. Neighbours are listed out to 2.56 Å, or to 1.22 times the nearest one's distance if that is more, and gaps are those on the k-mesh. There is no spin–orbit coupling, zero-point motion or temperature.", "known_errors": "The main method missed its check against published measurements, most of them taken from abstracts or at second hand: Griffith's toughness was off by 64% (1.3 MPa√m) at the median of 12 measured planes of metallic crystals, and too low in 9, as plastic flow adds to the real one, and the order was right in 60% of the pairs whose measurements differ by over 30%. The plane of lowest toughness was one that is seen to cleave most readily in 36 of 47 crystals. In a sample of planes, a finer k-mesh or a thicker slab moved the work by under 1%, but by 3% where a face reconstructs deeply. Single points in a second code, our DFT code, on the same structures gave most works within 2%, and all within about 4%. With dispersion a slab still attracts its images: twice the vacuum raised such functionals' works by up to 0.013 J/m², which is 3% of a layered crystal's. A harder search of the wider cells was then added wherever a wider form competes, except in metallic elements, but such a plane may have a still lower one. The traction is that of the cut of the lowest rigid work, and on the learned potential another cut's peak is over 10% lower in 4% of planes.", "doubts": ["Some of these results are doubtful; see the notes after them."], "rigid_work_of_separation_J_per_m2": {"r2SCAN": 7.33, "PBEsol": 7.87, "RPBE": 6.57, "r2SCAN+rVV10": 8.02}, "relaxed_work_of_separation_J_per_m2": {"r2SCAN": 6.19, "PBEsol": 6.78, "RPBE": 5.51, "r2SCAN+rVV10": 6.88}, "agreement_on_the_lowest_work": "The methods span 1.37 J/m², or 22% of their mean size.", "peak_traction_GPa": {"r2SCAN": 47.6, "PBEsol": 50.5, "RPBE": 43.7, "r2SCAN+rVV10": 49.4}, "agreement_on_the_traction": "The methods span 6.8 GPa, or 14% of their mean size.", "opening_at_the_peak_r2SCAN_ang": 0.6, "Griffith_toughness_r2SCAN_MPa_sqrt_m": [1.63, 1.66], "stiffness_along_the_normal_r2SCAN_GPa": 504, "cut": {"bonds_broken_in_the_cell": "4 Mo–C of 2.13 Å", "outermost_atoms": "2 Mo + 1 C on both faces", "gap_between_its_atomic_planes_ang": 1.54, "bonds_broken_per_nm2": 16.3, "rigid_work_per_broken_bond_r2SCAN_eV": 2.81}, "perfect_crystal_r2SCAN": {"space_group": "Pbcn (60)", "conventional_cell_to_which_the_indices_refer": {"a_ang": 4.722, "b_ang": 6.053, "c_ang": 5.211}, "atoms": [{"element": "C", "neighbours_ang": "4 Mo at 2.100, 2 Mo at 2.127", "bader_charge_e": -1.56}, {"element": "Mo", "neighbours_ang": "2 C at 2.100, 1 C at 2.127", "bader_charge_e": 0.78}]}, "rigid_opening_r2SCAN": {"columns": ["opening_ang", "energy_J_per_m2", "traction_GPa", "largest_moment_muB"], "rows": ["0 | 0.0 | 0.05 | –", "0.15 | 0.202 | 24.9 | –", "0.3 | 0.693 | 39.1 | –", "0.45 | 1.336 | 45.8 | –", "0.6 | 2.042 | 47.6 | –", "0.8 | 2.979 | 45.5 | –", "1.05 | 4.041 | 39.0 | –", "1.4 | 5.212 | 27.7 | –", "1.9 | 6.238 | 14.3 | 0.22", "2.6 | 6.897 | 5.83 | 0.34", "3.6 | 7.226 | 1.59 | 0.4", "apart | 7.33 | – | 0.48"]}, "starts_on_the_coarser_mesh_r2SCAN": [{"start": "the rigid cut", "work_J_per_m2": 6.19, "ended": "as the one given"}, {"start": "the rigid cut", "cut": {"bonds_broken_in_the_cell": "4 Mo–C of 2.10 Å, 2 Mo–C of 2.13 Å", "outermost_atoms": "1 Mo on both faces", "shape": "the sides interlock by 1.48 Å"}, "work_J_per_m2": 9.07}, {"start": "the rigid cut", "cut": {"bonds_broken_in_the_cell": "4 Mo–C of 2.10 Å", "outermost_atoms": "2 Mo + 1 C on both faces", "gap_between_its_atomic_planes_ang": 1.48}, "work_J_per_m2": 6.63}, {"start": "the potential's lowest", "cut": {"bonds_broken_in_the_cell": "4 Mo–C of 2.10 Å", "outermost_atoms": "2 Mo + 1 C on both faces", "gap_between_its_atomic_planes_ang": 1.48}, "work_J_per_m2": 6.42}, {"start": "a shake of the best", "work_J_per_m2": 6.19}], "relaxed_slab_r2SCAN": {"work_function_eV": 4.12, "outermost_atoms_of_either_face": [{"element": "C", "depth_ang": 0.0, "moved_outwards_ang": 0.06, "moved_sideways_ang": 0.0, "neighbours_ang": "2 Mo at 2.031, 2 Mo at 2.150", "bader_charge_e": -1.27}, {"element": "Mo", "depth_ang": 0.3, "moved_outwards_ang": -0.24, "moved_sideways_ang": 0.17, "neighbours_ang": "2 C at 2.031", "bader_charge_e": 0.62}, {"element": "C", "depth_ang": 1.48, "moved_outwards_ang": 0.05, "moved_sideways_ang": 0.0, "neighbours_ang": "2 Mo at 2.031, 2 Mo at 2.126, 2 Mo at 2.150", "bader_charge_e": -1.55}, {"element": "Mo", "depth_ang": 1.49, "moved_outwards_ang": 0.05, "moved_sideways_ang": 0.06, "neighbours_ang": "2 C at 2.122, 1 C at 2.150, 1 Mo at 2.573", "bader_charge_e": 0.78}], "structure": {"cell_ang": [[4.722, 0.0, 0.0], [0.0, 5.211, 0.0], [0.0, 0.0, 29.1]], "atoms_ang": ["C -2.361 1.303 6.194", "Mo -3.632 4.958 6.490", "Mo -1.091 2.859 6.490", "Mo -1.094 0.404 7.681", "Mo -3.628 2.201 7.681", "C -2.361 3.908 7.677", "C 0.000 1.303 9.257", "Mo -1.239 3.052 9.299", "Mo -3.483 4.765 9.299", "Mo -3.524 2.179 10.759", "Mo -1.198 0.427 10.759", "C 0.000 3.908 10.754", "C -2.361 1.303 12.303", "Mo -3.565 4.797 12.306", "Mo -1.158 3.020 12.306", "Mo -1.158 0.414 13.782", "Mo -3.565 2.192 13.782", "C -2.361 3.908 13.784", "C 0.000 1.303 15.329", "Mo -1.204 3.020 15.332", "Mo -3.519 4.797 15.332", "Mo -3.519 2.192 16.808", "Mo -1.204 0.414 16.808", "C 0.000 3.908 16.811", "C -2.361 1.303 18.359", "Mo -3.559 4.785 18.355", "Mo -1.163 3.032 18.355", "Mo -1.122 0.447 19.815", "Mo -3.601 2.159 19.815", "C -2.361 3.908 19.857", "C 0.000 1.303 21.437", "Mo -1.267 3.010 21.433", "Mo -3.455 4.807 21.433", "Mo -3.452 2.352 22.623", "Mo -1.271 0.253 22.623", "C 0.000 3.908 22.919"]}}, "notes_on_the_results": {"doubts": ["From either of two starts, a single point for PBEsol's value kept under half the moments of the state that it repeats, so it may be another magnetic state's.", "r²SCAN gave the host's atoms at the faces moments of up to 0.48 μB, though the crystal isn't a magnet. It tends to overstate metals' magnetism."]}, "run_times": ["r²SCAN relaxation of the crystal, in VASP (12 atoms): 1,795 s on 32 vCPUs (AMD EPYC).", "a search of cuts and their faces on the learned potential PET-MAD (36 atoms): 438 s on 16 vCPUs (AMD EPYC).", "r²SCAN relaxation of a slab, in VASP, 6 runs (36 atoms): 2,460 to 6,412 s each on 32 vCPUs (AMD EPYC, Intel Xeon).", "r²SCAN trial of moments, in VASP (36 atoms): 2,081 s on 32 vCPUs (AMD EPYC).", "r²SCAN relaxation of a slab, from a shake, in VASP (36 atoms): 2,824 s on 32 vCPUs (AMD EPYC).", "r²SCAN single point of a slab, in VASP, 5 runs (36 atoms): 689 to 4,353 s each on 32 vCPUs (AMD EPYC, Intel Xeon).", "r²SCAN single point of the closed cell, in VASP (36 atoms): 1,317 s on 32 vCPUs (Intel Xeon).", "r²SCAN single point of a partly opened cut, in VASP, 10 runs (36 atoms): 1,707 to 6,339 s each on 32 vCPUs (AMD EPYC, Intel Xeon).", "PBEsol relaxation of the crystal, in VASP (12 atoms): 360 s on 32 vCPUs (AMD EPYC).", "PBEsol single point of the closed cell, in VASP (36 atoms): 732 s on 32 vCPUs (Intel Xeon).", "PBEsol single point of a slab, in VASP, 3 runs (36 atoms): 1,096 to 3,798 s each on 32 vCPUs (AMD EPYC, Intel Xeon).", "PBEsol single point of a partly opened cut, in VASP (36 atoms): 1,040 s on 32 vCPUs (AMD EPYC).", "RPBE relaxation of the crystal, in VASP (12 atoms): 312 s on 32 vCPUs (AMD EPYC).", "RPBE single point of the closed cell, in VASP (36 atoms): 1,757 s on 32 vCPUs (AMD EPYC).", "RPBE single point of a slab, in VASP, 3 runs (36 atoms): 1,044 to 4,111 s each on 32 vCPUs (AMD EPYC, Intel Xeon).", "RPBE single point of a partly opened cut, in VASP (36 atoms): 1,399 s on 32 vCPUs (AMD EPYC).", "r²SCAN+rVV10 single point of the closed cell, in VASP (36 atoms): 992 s on 32 vCPUs (AMD EPYC).", "r²SCAN+rVV10 single point of a slab, in VASP, 2 runs (36 atoms): 1,378 to 3,090 s each on 32 vCPUs (AMD EPYC).", "r²SCAN+rVV10 single point of a partly opened cut, in VASP (36 atoms): 1,422 s on 32 vCPUs (AMD EPYC).", "r²SCAN phonons and stiffness of the unstrained crystal, in VASP (24 atoms): 9,174 s on 32 vCPUs (AMD EPYC)."]}